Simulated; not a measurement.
{"formula": "CaMg(AsO4)F", "space_group": "C2/c", "property": "point defect", "of": {"defect": "O vacancy", "site": ["O", "8f", 0.179, 0.438, 0.9231]}, "method": {"name": "HSE06 supercell at one k-point, with the atoms held where r²SCAN left them after a search in PBEsol, and corrected for its size", "program": "VASP 6.6.1, with our DFT code for the band gap and the permittivities, and pydefect 0.10.1 for the correction", "known_error": "Seven anion vacancies' levels were 0.5 eV from measured ones on average."}, "notes": ["The remaining notes are on the crystal's structure and ground state.", "The gap in r²SCAN is typically 20 to 30% too narrow, by our tests."], "caution": "Some of these results are doubtful; see the notes after them.", "values": {"host_band_gap_eV": 6.32, "stable_charges": [2, 0], "further_charges_may_be_stable": true, "transition_levels": [{"charges": "+2/0", "above_valence_band_eV": 2.82, "below_conduction_band_eV": 3.49}]}, "structure": {"cell": {"a": 6.698, "b": 8.944, "c": 7.066, "beta": 113.42}, "sites": [["Ca", "4e", 0, 0.3322, 0.25], ["Mg", "4a", 0, 0, 0], ["As", "4e", 0, 0.6787, 0.25], ["O", "8f", 0.1133, 0.2151, 0.6203], ["O", "8f", 0.179, 0.438, 0.9231], ["F", "4e", 0, 0.0818, 0.25]], "relaxed_in": "r²SCAN", "starting_structure": "a measured one from the Crystallography Open Database"}, "ground_state": {"method": "r²SCAN", "program": "our DFT code", "energy_above_hull_meV_per_atom": 0, "magnetic_order": "none"}, "notes_on_the_results": {"notes": ["Charges from +2 to 0 were calculated, in a supercell of 80 atoms whose images lie 10.0 Å apart. There, at one mean-value k-point, away from Γ, VASP relaxed eight defect structures with PBEsol, and then, with r²SCAN, the best at each charge that the defect held. A relaxation stops, often at its first step in the second functional, once it is predicted to gain under 4 meV more in the first or 8 meV in the second, and that gain is counted. One that runs out of steps may have up to 50 meV left. The size correction (after Kumagai and Oba) uses a static permittivity of 7.9 to 15.1 by axis. Of two sites it is on the one that is lowest at a charge of +2, by 1.11 eV in PBEsol. Its other charges were started only there, and on another site its levels may differ.", "VASP then ran HSE06 on three of the defect's structures and on the perfect cell, with the atoms held. Those are the states that were stable in r²SCAN or might become so, and the hybrid hasn't tested any other charge. The valence-band top is the perfect cell's highest level, moved by r²SCAN's step from its k-point to the true top, and the gap of 6.3 eV is HSE06's by our DFT code.", "As the Fermi level rises through the gap, the defect's charge goes from +2 to 0. (+2/0) lies 2.82 eV above the valence-band top and 3.49 eV below the conduction-band bottom. It takes more than one electron at once (negative U), and there the charge +1 lies 0.59 eV higher. No negative state was found to be stable in the gap.", "Counting from the valence-band top, the study from r²SCAN's energies, in the same gap, has (+2/0) at 2.68 eV.", "At a charge of +2, its nearest As (at first 1.69 Å away) moves about 0.85 Å outwards. At a charge of 0, its nearest As (at first 1.69 Å away) moves about 0.3 Å inwards.", "No run was made at a negative charge, since the search stops where PBEsol shows no level of the defect's own for more electrons, so such a state isn't ruled out.", "HSE06 often makes so wide a gap too narrow, by a few tenths of an eV or, in the widest, by over 2 eV, so levels may lie further from one edge or both than is given, and one just inside the true gap may be missed."]}, "run_times": {"this_property": ["Our DFT code, r²SCAN single point (16 atoms, 48 k-points): 9 s on 4 vCPUs (AMD EPYC).", "Our DFT code, HSE06 single point (16 atoms, 30 k-points): 32 s on 16 vCPUs (AMD EPYC).", "Our DFT code, r²SCAN single point with band energies (16 atoms, 120 k-points, bands at 4 k-points): 16 s on 4 vCPUs (AMD EPYC).", "Our DFT code, r²SCAN DFPT Γ-point phonons, permittivity and Born charges with their ground state (16 atoms, 48 k-points, further k-points of its own for the field's response): 23 s on 16 vCPUs (AMD EPYC).", "pydefect, finite-size charge corrections, 9 runs: 2 to 3 s each on 4 vCPUs, summing to 22 s.", "Its runs, timed or not, include those on the perfect crystal, and the semilocal search for the defect's structures."]}}